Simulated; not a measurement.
{"formula": "Sr0.5Ca1.5SiO4", "space_group": "P2_1/c", "property": "random alloy", "of": {"alloy": "(Sr1-xCax)2SiO4", "x": 0.75}, "method": {"name": "r²SCAN on a special quasirandom cell of 112 atoms, at 0 K and without the entropy of mixing; the gap is HSE06's without spin–orbit coupling, self-consistent on one k-point, plus what a dense mesh adds in the end members, and with degenerate band edges averaged", "program": "The DFT code, and icet 4.0 for the arrangement", "known_error": "In our tests on 19 crystals other than halides to which it gave over 6 eV, HSE06 missed the measured gap, mostly an edge of absorption, by 0.65 eV on average, and was usually too narrow; in 15 alloys, mostly of tetrahedral semiconductors, its bowing was 0.2 eV off on average."}, "notes": ["Sr is spread evenly over 2 kinds of site, though real atoms may prefer one."], "structure": {"cell": {"a": 5.551, "b": 6.833, "c": 10.583, "beta": 117.47}, "sites": [[{"Sr": 0.25, "Ca": 0.75}, "4e", 0.0225, -0.0028, 0.2994], [{"Sr": 0.25, "Ca": 0.75}, "4e", 0.3006, 0.1578, 0.0709], ["Si", "4e", 0.3472, 0.7189, 0.0822], ["O", "4e", 0.1508, 0.6726, 0.6388], ["O", "4e", 0.2686, 0.6722, 0.4294], ["O", "4e", 0.2802, 0.0111, 0.5602], ["O", "4e", 0.3326, 0.2458, 0.8087]], "relaxed_in": "r²SCAN", "starting_structure": "one between the relaxed Sr2SiO4 and Ca2SiO4, both begun in the structure of Sr2SiO4, which is a calculated one from the Materials Project"}, "values": {"band_gap_eV": 6.49, "band_gap_with_spin_orbit_eV": 6.49, "gap_type": "direct", "valence_top_at": "Γ", "conduction_bottom_at": "Γ", "bowing_at_this_x_eV": 0.47, "end_members_gaps_in_this_structure_eV": {"Sr2SiO4": 6.34, "Ca2SiO4": 6.64}, "mixing_energy_meV_per_atom": 10.4, "interaction_parameter_eV_per_shared_site": 0.194, "formation_energy_eV_per_atom": -3.298, "density_g_per_cm3": 3.66, "volume_Å3_per_atom": 12.72, "volume_above_vegards_law_percent": 0.4}, "ground_state": {"method": "r²SCAN", "program": "dft", "energy_above_hull_meV_per_atom": 21}, "notes_on_the_results": {"notes": ["Among measured and predicted phases the hull is of Ca2SiO4 (Pnma) and Sr2SiO4 (P2_1/c), and lies 11 meV per atom below the end members in this structure, from which the mixing energy is taken.", "The structure is the supercell's average, in Sr2SiO4's symmetry, and the atoms lie up to 0.22 Å from its sites. A learned potential took the relaxation's first steps, and DFT finished it.", "The formation energy is relative to fcc Ca, fcc Sr (ferromagnetic in r²SCAN, unlike the real metal; the moments lower that metal by about 8 meV per Sr atom), diamond Si and O₂ molecules."]}, "run_times": {"this_property": ["r²SCAN single point, 2 runs (28 atoms): 7 s (96 k-points) and 29 s (24 k-points, spin-polarised) on 16 vCPUs.", "r²SCAN relaxation (28 atoms, 24 k-points, 5 steps): 5 s on 16 vCPUs (AMD EPYC).", "r²SCAN single point with band energies, 2 runs (28 atoms, 24 k-points): 5 s (bands at 20 k-points) and 10 s (bands at 71 k-points) on 16 vCPUs (AMD EPYC).", "The learned potential PET-MAD, first guess at the structure, which DFT may not use (28 atoms): 14 s on 4 vCPUs (AMD EPYC).", "r²SCAN single point, 3 runs (28 atoms): from 9 s (30 k-points, spin-polarised) to 11 s (120 k-points) on 16 vCPUs (AMD EPYC), summing to 29 s.", "r²SCAN single point, 2 runs (28 atoms, 32 k-points): 9 to 10 s each on 4 vCPUs (AMD EPYC).", "r²SCAN relaxation, 3 runs: from 9 s (28 atoms, 30 k-points, 4 steps) to 56 s (112 atoms, 2×2×2 k-mesh, 5 steps) on 16 vCPUs (AMD EPYC), summing to 75 s.", "r²SCAN single point with band energies, 2 runs: 17 s (28 atoms, 30 k-points, bands at 74 k-points) and 18 s (112 atoms, 1 k-point, bands at 2 k-points) on 16 vCPUs (AMD EPYC).", "r²SCAN single point with band energies, 3 runs (28 atoms): from 5 s (4 k-points, bands at 2 k-points) to 8 s (30 k-points, bands at 5 k-points) on 4 vCPUs (AMD EPYC), summing to 18 s.", "The learned potential PET-MAD, relaxations of the shaken end members, with the choice of their supercell (112 atoms): 72 s on 4 vCPUs (AMD EPYC).", "HSE06 single point with band energies, 4 runs (28 atoms, bands at 2 k-points): from 20 s (18 k-points) to 35 s (4 k-points) on 16 vCPUs (AMD EPYC), summing to 1.7 min.", "icet and the learned potential PET-MAD, search for a special quasirandom structure, and its relaxation to start DFT from (112 atoms): 1.7 min on 4 vCPUs (AMD EPYC).", "r²SCAN+SOC single point with band energies, 2 runs (28 atoms, 4 k-points, bands at 2 k-points): 9 to 10 s each on 16 vCPUs (AMD EPYC).", "HSE06 single point with unfolded bands (112 atoms, 1 k-point, bands at 2 k-points): 12 min on 16 vCPUs (AMD EPYC).", "Together these used 4.8 vCPU-hours.", "Its runs, timed or not, include those on its pure end members."]}}